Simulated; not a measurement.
{"formula": "BaMoCoP2", "space_group": "I-4m2", "property": "electric field gradients and quadrupole couplings", "method": {"name": "r²SCAN", "program": "dft", "known_error": "In our tests on 74 crystals, none a known magnet or with a U, 83 quadrupole couplings lay typically 10% from the measured ones, but small ones can be far off, and in four salts with nearly degenerate d orbitals Fe's Mössbauer splittings were mostly 1.6 to 3 times too large."}, "notes": ["The gradients are for atoms at rest. Vzz is the tensor's principal value of largest size. A coupling is the size of eQVzz/h, for the isotope's tabulated quadrupole moment Q (Stone, IAEA, INDC(NDS)-0833, 2021).", "The gradients are those of the magnetic state, whose order, uneven filling of the orbitals or slight distortion can give a site a gradient or an asymmetry that the structure's symmetry forbids. Where it makes a site's atoms differ, the largest is given. An NQR line leaves out the hyperfine field of that order, which would split it.", "The remaining notes are on the crystal's structure and ground state.", "r²SCAN puts the magnetic metals Cr, Fe and Co too low in energy beside many of their compounds, so one that has been made can seem unstable, most of all where that element is among its competing phases.", "r²SCAN can give a metal moments that are too large, or that the real one lacks, and can choose the wrong order."], "caution": "Some of these results are doubtful; see the notes after them.", "structure": {"cell": {"a": 3.914, "c": 12.977}, "sites": [["Ba", "2a", 0, 0, 0], ["Mo", "2c", 0, 0.5, 0.25], ["Co", "2d", 0, 0.5, 0.75], ["P", "4e", 0, 0, 0.3492]], "relaxed_in": "r²SCAN", "starting_structure": "a calculated one from the Alexandria database"}, "values": {"sites": {"Ba": {"Vzz_1e21_V_per_m2": -11.6, "asymmetry": 0.01, "isotope": "137Ba", "quadrupole_coupling_size_MHz": 66.5, "highest_NQR_line_MHz": 33.2}, "Mo": {"Vzz_1e21_V_per_m2": 4.33, "asymmetry": 0.01, "isotope": "95Mo", "quadrupole_coupling_size_MHz": 2.31, "highest_NQR_line_MHz": 0.692}, "Co": {"Vzz_1e21_V_per_m2": 4.76, "asymmetry": 0.06, "Vzz_axis": "along c", "isotope": "59Co", "quadrupole_coupling_size_MHz": 48.3, "highest_NQR_line_MHz": 10.3}, "P": {"Vzz_1e21_V_per_m2": 3.55, "asymmetry": 0.46}}}, "ground_state": {"method": "r²SCAN", "program": "dft", "energy_above_hull_meV_per_atom": 39, "magnetic_order": "antiferromagnetic"}, "notes_on_the_results": {"notes": ["By Löwdin's projections, Co's d orbitals hold 7.88 electrons, and dxy + dx²−y² − (dxz + dyz)/2 − dz² is −0.03, with z along the axis of Vzz. These counts move charge from anions to cations, so they compare only between sites with like neighbours, and to about 0.03 electron. A positive imbalance makes Vzz more positive, but uneven p orbitals, which aren't counted, often outweigh it.", "At Ba, Mo and P, a coarser mesh of k-points may change the gradient by up to a quarter, or by 0.04 × 10²¹ V/m² where it is small."]}, "run_times": {"this_property": ["r²SCAN single point with electric field gradients, 2 runs (10 atoms, spin-polarised): 81 s (900 k-points) and 3.1 min (2,112 k-points) on 16 vCPUs (AMD EPYC).", "r²SCAN single point (10 atoms, 512 k-points, spin-polarised): 2.3 min on 16 vCPUs (AMD EPYC).", "Together these used 1.8 vCPU-hours."]}}